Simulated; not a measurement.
{"step": "CH3OH* → CH3O* + H*", "face": "Ir(211)", "about": "Part of a network of reactions for the thermal atomic layer deposition of Ir on itself. The slab was cut from the crystal at rev-vdW-DF2's lattice (a = 3.859 Å), and is 8.5 Å thick, with its lowest 50% of atoms held. It has (111) terraces three atoms wide, between (100) steps. In rev-vdW-DF2's tests of this slab with Cl, CO and an adatom, a finer k-mesh than the energies' moved an energy of adsorption by up to 0.008 eV (0.4%), a wider cell (where the site was the same) by 0.009 eV (0.5%), and more held layers by 0.02 eV (1.2%), where the percentages are of those energies' mean size.", "method": "Plane-wave PAW DFT in our DFT code. rev-vdW-DF2 made the structures and vibrations, from starts that learned potentials proposed, and r²SCAN+rVV10, optB88-vdW and RPBE are single points on those structures. optB88-vdW is close kin to rev-vdW-DF2, so their agreement shows little, and RPBE has no dispersion, so it binds large fragments too weakly. A star marks what is adsorbed. Each fragment is alone in its cell on a clean face, where a film that grows is crowded and rough. Energies are electronic, with no zero-point energy unless they say so. The slab is Ir72, with its lowest 36 atoms held, in a cell of 1.09 nm² by 25 Å, with a dipole correction. Its k-mesh is 2×2 shifted for structures and 3×3 shifted for energies, which are extrapolated from a Gaussian smearing of 0.2 eV. Each energy had a search for lower electronic states. rev-vdW-DF2's also tested for a magnet, and the other methods have spin only where it found one. Wavenumbers are with the slab held still, so by the reduced mass the stretch of a bond to one of its atoms is too low, by up to about half where that atom is much the lighter. Reactants and products are each at their lowest found, and apart, from runs that aren't among those timed here. Free molecules and solids were relaxed in rev-vdW-DF2 too, in cells and meshes of their own, and each method has one cutoff for them and the slab. Atoms count as bonded within 1.22 times the sum of their covalent radii plus 0.1 Å, and hollows of different stacking aren't told apart.", "search": "The learned potential PET-MAD began 18 scans and 40 guesses with the bonds half made, and refined the lowest, which it also tried at 24 other places. Another learned potential climbed from 32 copies of the lowest tops. DFT tried 3 of the lowest paths, and a lower one may exist. Moves between sites and conformers are taken to be faster than the step. One calculator jumped between all these structures, which is the likely cause of any warning on its trajectory's energy.", "known_errors": ["Against 15 barriers of small molecules on Ru, Rh, Ir and NiAl, derived from measurements (three are those of functionals that match molecular beams, one of them RPBE), the mean absolute error was 0.41 eV (46% of the mean size) in rev-vdW-DF2, 0.50 (55%) in r²SCAN+rVV10, 0.35 (39%) in optB88-vdW and 0.16 (18%) in RPBE. On average rev-vdW-DF2 put the 7 from the gas 0.56 eV (77%) too low, the 5 splittings on the surface 0.29 eV (31%) too low and the 3 recombinations 0.28 eV (22%) too high. In rev-vdW-DF2, 29 differences between them of over 0.2 eV (0.87 on average) were 58% off, and 86% had the right sign. So rev-vdW-DF2 missed our pass mark (0.2 eV and 25%, with differences under 50% off and 85% right in sign). RPBE met it. Trends between faces are barely tested. No measured case had a halogen, a precursor or a large ligand, or was on Mo or a silicide.", "A random 162 steps were searched again on PET-MAD alone, about three times as hard and from another seed. In rev-vdW-DF2 its top was over 0.1 eV lower (about 14% of a typical barrier) in 24, and that much higher in 11. Only 10 of the lower ones were converged saddles that lead to the products, and those were at most 0.5 eV lower.", "As a test of the program alone, VASP made r²SCAN+rVV10 single points on the same structures for 1099 steps of smaller fragments without spin. Its barriers differed from our DFT code's by a mean 0.004 eV (0.6% of their mean size), and by at most 0.03."], "outcome": "The top is a saddle that was converged on DFT's forces, with a negative curvature along its mode. DFT relaxations from its two sides gave the structures before and after it. Those could stop at 0.05 eV/Å, so either may be a shelf and no true minimum.", "top_above_the_reactants_eV": {"rev-vdW-DF2": 0.55, "r²SCAN+rVV10": 0.63, "optB88-vdW": 0.57, "RPBE": 0.58, "range": "0.08 eV, 14% of their mean size (0.08 eV without RPBE)"}, "top_above_the_free_molecule_eV": {"rev-vdW-DF2": -0.36, "r²SCAN+rVV10": -0.48, "optB88-vdW": -0.36, "RPBE": 0.31, "range": "0.79 eV, 209% of their mean size (0.12 eV without RPBE)", "signs": "differ, but only by RPBE's"}, "reaction_energy_eV": {"rev-vdW-DF2": -0.77, "r²SCAN+rVV10": -0.87, "optB88-vdW": -0.75, "RPBE": -0.69, "range": "0.18 eV, 23% of their mean size (0.12 eV without RPBE)", "signs": "agree"}, "rates": {"about": "By transition-state theory, at kT/h over the highest in free energy of the top and the two sides, with no tunnelling, diffusion or count of equivalent paths. Where two fragments meet, a constant is per site, and is to be multiplied by both coverages. The adsorbate's atoms vibrate harmonically on a rigid slab, with imaginary modes and those under 50 cm⁻¹ raised to that, which understates the entropy of what is loosely bound.", "°C": [200, 300, 400], "forward": {"rev-vdW-DF2_zero_point_change_to_the_top_eV": -0.2, "rev-vdW-DF2_prefactor_over_the_top_at_300_°C_per_s": "2.2e+12", "log10_rate_constant_per_s": {"rev-vdW-DF2": [8.5, 9.2, 9.7], "r²SCAN+rVV10": [7.7, 8.6, 9.2], "optB88-vdW": [8.3, 9.1, 9.6], "RPBE": [8.2, 9.0, 9.5], "range": [0.8, 0.6, 0.5], "range_without_RPBE": [0.8, 0.6, 0.5]}}, "backward": {"rev-vdW-DF2_zero_point_change_to_the_top_eV": -0.06, "rev-vdW-DF2_prefactor_over_the_top_at_300_°C_per_s": "1.5e+13", "log10_rate_constant_per_s": {"rev-vdW-DF2": [-0.3, 2.1, 3.8], "r²SCAN+rVV10": [-2.2, 0.5, 2.5], "optB88-vdW": [-0.3, 2.1, 3.8], "RPBE": [0.3, 2.6, 4.2], "range": [2.5, 2.1, 1.7], "range_without_RPBE": [1.9, 1.6, 1.3]}}, "from_the_gas": {"about": "Of an ideal gas that is trapped at every collision, and then either leaves or takes this step, on 15 sites a nm².", "collisions_per_site_and_s_at_10_Pa": [14000.0, 13000.0, 12000.0], "log10_chance_per_collision": {"rev-vdW-DF2": [0.0, -0.1, -0.2], "r²SCAN+rVV10": [0.0, 0.0, 0.0], "optB88-vdW": [0.0, -0.1, -0.2], "RPBE": [-5.7, -5.3, -4.9], "range": [5.7, 5.3, 4.9], "range_without_RPBE": [0.0, 0.1, 0.2]}}}, "in_rev-vdW-DF2": {"apart": {"CH3OH*": "O to 1 Ir", "CH3O*": "O to 2 Ir", "H*": "H to 2 Ir"}, "along_the_path": {"before": {"eV_against_the_top_on_the_structures_mesh": -0.55, "parting_O5–H6_Å": 0.98, "bonded": "O to 1 Ir"}, "top": {"eV_against_the_top_on_the_structures_mesh": 0.0, "parting_O5–H6_Å": 1.39, "bonded": "O to 1 Ir; H to 1 Ir"}, "after": {"eV_against_the_top_on_the_structures_mesh": -0.91, "parting_O5–H6_Å": 4.37, "bonded": "O to 1 Ir; H to 2 Ir"}}, "at_the_top": {"bonds_to_the_slab_Å": {"O5–Ir(s)": [2.06], "H6–Ir(s)": [1.76]}, "own_bonds_Å": {"C1–H2": 1.1, "C1–H3": 1.1, "C1–H4": 1.1, "C1–O5": 1.44}, "bader_charge_e": -0.14, "bader_charges_e": {"C1": 0.45, "H2": 0.03, "H3": 0.03, "H4": 0.03, "O5": -0.91, "H6": 0.23}, "work_function_eV": {"clean": 5.53, "with_it": 5.28}, "d_band_centre_of_the_bonded_atoms_when_clean_eV": -1.9, "largest_move_of_a_slab_atom_Å": 0.07, "wavenumbers_cm-1": "1105i 66 102 153 200 230 418 706 948 1110 1125 1165 1399 1416 1421 2898 2974 3007", "structure_Å": "C1 0.00 0.00 2.40; H2 0.93 -0.58 2.30; H3 0.10 0.93 1.81; H4 -0.19 0.24 3.45; O5 -1.11 -0.79 1.93; H6 -2.15 -0.03 1.42; Ir(s) -1.04 -1.64 0.06; Ir(s) -3.21 0.04 0.01"}}, "notes": ["No barrier was sought between the gas and its adsorbed state."], "run_times": ["a search for a fragment's poses with the learned potential PET-MAD (78 atoms): 302 s on 16 vCPUs (Intel Xeon).", "a search for a step's saddles with the learned potential PET-MAD (78 atoms): 427 s on 16 vCPUs (Intel Xeon).", "rev-vdW-DF2 search for a saddle and its ends in our DFT code, with the learned potential PET-MAD choosing the steps, 2 runs (78 atoms): 789 to 879 s each on 16 vCPUs (Intel Xeon).", "rev-vdW-DF2 relaxation of a slab in our DFT code (72 atoms): 37 s on 16 vCPUs (AMD EPYC).", "rev-vdW-DF2 single point on a slab in our DFT code, with a search for lower electronic states, 3 runs (72 to 78 atoms): 23 to 1,543 s each on 16 vCPUs (AMD EPYC, Intel Xeon).", "r²SCAN+rVV10 single point on a slab in our DFT code, with a search for lower electronic states, 2 runs (72 to 78 atoms): 120 to 235 s each on 16 vCPUs (AMD EPYC, Intel Xeon).", "optB88-vdW single point on a slab in our DFT code, with a search for lower electronic states, 2 runs (72 to 78 atoms): 48 to 55 s each on 16 vCPUs (AMD EPYC).", "RPBE single point on a slab in our DFT code, with a search for lower electronic states, 2 runs (72 to 78 atoms): 37 to 43 s each on 16 vCPUs (AMD EPYC).", "searches for saddles and their ends with a learned potential, and not DFT (78 atoms): 20 s on one shared H100.", "rev-vdW-DF2 force constants of an adsorbate by finite differences in our DFT code (78 atoms): 2,384 s on 16 vCPUs (Intel Xeon)."]}